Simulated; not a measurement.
{"formula": "Ga2SnO4", "space_group": "Ama2", "property": "elastic stiffness", "method": {"name": "r²SCAN, from the stresses under strains of about 1% with the atoms relaxed, at 0 K", "program": "dft", "known_error": "In our tests of r²SCAN on semiconductors and insulators without moments, the bulk modulus was typically 6% from the measured one (167 crystals), and the shear modulus 4%, mostly too high (57)."}, "notes": ["The constants are the independent ones, in Voigt's notation, with x along a and y in the plane of a and b.", "The first three moduli are a polycrystal's, as Hill's means of Reuss's and Voigt's bounds, and they give the sound speeds and the Debye temperature. The hydrostatic bulk modulus is a single crystal's, in the limit of zero pressure. The minimum conductivity is Cahill's estimate of what vibrations alone would carry in the same solid fully disordered, at high temperature, and isn't the crystal's.", "An elastically stable crystal can still have unstable vibrations.", "The values leave out spin–orbit coupling.", "The remaining notes are on the crystal's structure and ground state.", "The gap in r²SCAN is typically 20 to 30% too narrow, by our tests."], "caution": "Some of these results are doubtful; see the notes after them.", "values": {"bulk_modulus_GPa": 60.6, "shear_modulus_GPa": 24.1, "young_modulus_GPa": 63.8, "poisson_ratio": 0.32, "elastically_stable": true, "elastic_constants_GPa": {"C11": 110, "C12": 37.0, "C13": 36.1, "C22": 89.8, "C23": 30.8, "C33": 146, "C44": 6.0, "C55": 37.8, "C66": 27.7}, "density_g_per_cm3": 5.12, "hydrostatic_bulk_modulus_GPa": 59.5, "bulk_modulus_bounds_GPa": [59.5, 61.6], "shear_modulus_bounds_GPa": [17.7, 30.5], "universal_anisotropy_index": 3.6, "bulk_over_shear_modulus": 2.51, "young_moduli_along_x_y_z_GPa": [91.2, 74.8, 130], "linear_compressibilities_along_x_y_z_per_TPa": [5.2, 7.64, 3.95], "longitudinal_sound_speed_km_per_s": 4.25, "transverse_sound_speed_km_per_s": 2.17, "mean_sound_speed_km_per_s": 2.43, "debye_temperature_K": 294, "minimum_lattice_thermal_conductivity_W_per_m_K": 0.79}, "structure": {"cell": {"a": 8.456, "b": 9.568, "c": 5.162}, "sites": [["Ga", "8c", 0.0514, 0.1704, 0], ["Sn", "4b", 0.25, 0.0469, 0.4752], ["O", "4a", 0, 0, 0.1324], ["O", "4b", 0.25, 0.1855, 0.158], ["O", "8c", 0.07, 0.1895, 0.647]], "relaxed_in": "r²SCAN", "starting_structure": "a calculated one, made by putting other elements into a structure from the Materials Project or the Crystallography Open Database and relaxing it with the learned potential PET-OMat"}, "ground_state": {"method": "r²SCAN", "program": "dft", "energy_above_hull_meV_per_atom": 69, "magnetic_order": "none"}, "notes_on_the_results": {"notes": ["The crystal is so anisotropic that its polycrystal's shear modulus, and what follows from that, is only a rough guide."]}, "run_times": {"this_property": ["r²SCAN relaxation in a fixed cell for the elastic constants, 7 runs (14 atoms, 108 k-points): from 9 s (3 steps) to 25 s (6 steps) on 16 vCPUs (AMD EPYC), summing to 2.2 min."]}}